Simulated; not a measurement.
{"formula": "Sc6Mn5Al7", "space_group": "P6_3/mcm", "property": "relaxed structure and formation energy", "method": {"name": "r²SCAN", "program": "dft", "known_error": "On magnetic metals in our tests, it missed measured formation enthalpies by 0.08 eV per atom and volumes by 2% on average. Its competing phases and elements may have used any of our builds. Put on one zero, their energies agreed within 0.13 meV per atom in nine of ten, but about one magnetic run in fifty ended in another state."}, "notes": ["A learned potential took the relaxation's first steps, and DFT finished it. No distortion of lower symmetry was looked for, except any that an order of spins or orbitals brings, so the crystal may be unstable against one.", "The hull is built from a list of measured and predicted phases of these elements, in the same method. Most of those were relaxed by a learned potential and then loosely by DFT, which in a few left the potential's cell as it was.", "In our tests the cohesive energies of 22 transition metals missed by 0.4 eV per atom on average, and a compound carries its elements' errors in proportion.", "The states at the Fermi level are averaged over about 0.1 eV.", "A label such as Mn1 counts that element's sites, in the structure's order.", "The formation energy is relative to hcp Sc (ferromagnetic in r²SCAN, unlike the real metal; the moments lower that metal by about 40 meV per Sc atom), antiferromagnetic δ-Mn (lower in r²SCAN than its usual form) and fcc Al.", "Our list of phases has no other structure of this formula, so none was compared.", "r²SCAN can give a metal moments that are too large, or that the real one lacks, and can choose the wrong order."], "caution": "Some of these results are doubtful; see the notes after them.", "values": {"formation_energy_eV_per_atom": -0.44, "energy_above_hull_meV_per_atom": 0, "cohesive_energy_eV_per_atom": 4.08, "band_gap_eV": 0.0, "states_at_fermi_level_per_eV_per_atom": 0.71, "unenhanced_sommerfeld_coefficient_mJ_per_K2_per_mol_of_atoms": 1.66, "density_g_per_cm3": 3.84, "volume_Å3_per_atom": 17.61, "magnetic_order": "ferrimagnetic", "kind_of_order_is_decided_in_this_method": false, "net_moment_μB_per_formula_unit": 7.91, "dimensions_of_bonding": 3, "is_polar": false, "nearest_neighbours_Å": {"Mn–Mn": 2.6, "Mn–Al": 2.62, "Sc–Al": 3.05}, "neighbours": {"Sc": "7 Al at 3.05 to 3.19 Å, 5 Mn (1 at 3.09 and 4 at 3.12 Å) and 4 Sc (2 at 3.24, 1 at 3.26 and 1 at 3.27 Å)", "Mn1": "6 Al at 2.67 Å and 6 Sc at 3.12 Å [icosahedron]", "Mn2": "2 Mn at 2.60 Å, 4 Al at 2.62 Å and 6 Sc (2 at 3.09 and 4 at 3.12 Å) [icosahedron]", "Al1": "6 Mn at 2.62 Å and 6 Sc at 3.11 Å [icosahedron]", "Al2": "3 Mn (1 at 2.62 and 2 at 2.67 Å), 3 Al (1 at 2.65 and 2 at 2.75 Å) and 6 Sc (2 at 3.05, 2 at 3.07 and 2 at 3.19 Å) [icosahedron]"}, "lowest_mixture_of_other_formulas": [{"formula": "ScMnAl", "space_group": "P4_122", "share_of_atoms": 0.667, "formation_energy_eV_per_atom": -0.409, "structure_is_from": "our own calculations"}, {"formula": "Sc2MnAl3", "space_group": "P6_3/mmc", "share_of_atoms": 0.333, "formation_energy_eV_per_atom": -0.499, "structure_is_by_analogy": true}], "energy_above_that_mixture_meV_per_atom": -2}, "structure": {"cell": {"a": 9.233, "c": 8.589}, "sites": [["Sc", "12k", 0.3325, 0, 0.0598], ["Mn", "4d", "1/3", "2/3", 0], ["Mn", "6g", 0.8373, 0, 0.25], ["Al", "2b", 0, 0, 0], ["Al", "12j", 0.1659, 0.6754, 0.25]], "relaxed_in": "r²SCAN", "before_relaxation": {"source": "a guess, made by putting other elements into another crystal's structure, and relaxing or resizing it with learned potentials", "space_group": "P6_3/mcm", "cell": {"a": 9.274, "c": 8.608}, "sites": [["Sc", "12k", 0.3327, 0, 0.0632], ["Mn", "4d", "1/3", "2/3", 0], ["Mn", "6g", 0.8336, 0, 0.25], ["Al", "2b", 0, 0, 0], ["Al", "12j", 0.1661, 0.672, 0.25]]}}, "notes_on_the_results": {"notes": ["The relaxed crystal is itself among the listed phases, one built by analogy with a form of Sc₆Ir₅Al₇.", "The magnetic order is undecided, since the lowest states are too close to rank with confidence.", "A non-collinear magnetic order, of which none was calculated, is likely to be lower.", "In its magnetic order, a distortion strains the crystal by up to 0.6% and shifts atoms by up to 0.05 Å, which is averaged out in the structure that is given."]}, "run_times": {"relaxation_and_ground_state": ["The learned potential PET-OMat, first guess at the structure, which DFT may not use (36 atoms): 10 s on 4 vCPUs (AMD EPYC).", "r²SCAN single point (36 atoms, 3×3×3 k-mesh, spin-polarised): 2.4 min on 4 vCPUs (Intel Xeon).", "r²SCAN single point (36 atoms, 4×4×4 k-mesh, spin-polarised, light settings): 48 s on 16 vCPUs (Intel Xeon).", "r²SCAN relaxation, 4 runs (spin-polarised): from 48 s to 2.6 min (both of those: 36 atoms, 80 k-points, 5 steps) on 16 vCPUs, summing to 5.5 min.", "r²SCAN single point, 18 runs (spin-polarised): from 13 s (36 atoms, 4×4×4 k-mesh, light settings) to 2.6 min (72 atoms, 108 k-points) on 16 vCPUs, summing to 16 min.", "r²SCAN single point with band energies (36 atoms, 6×6×6 k-mesh, bands at 85 k-points, spin-polarised): 2.2 min on 16 vCPUs (Intel Xeon).", "Together these used 6.7 vCPU-hours."]}}